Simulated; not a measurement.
{"formula": "BaZnBiF", "space_group": "P4/nmm", "property": "Bader charges", "method": {"name": "r²SCAN+rVV10, with Bader's analysis of the density", "program": "our DFT code", "known_error": "In our tests on over 100 crystals, our DFT code's and VASP's mean charges of an element differed by 0.01 e in the median, and by about 0.3 e at most, in perchlorates, where our DFT code's match a calculation with all the electrons."}, "notes": ["A Bader charge is not an oxidation state: in a salt it's usually smaller, and in an alloy it also counts how the atoms share the space.", "Our own script averages the atoms' charges, and gives any maximum of the density on a bond between two like atoms of a non-metal or metalloid to those atoms.", "Electrons between the atoms, as in an electride, count as an atom's unless the density has a maximum there.", "The values leave out spin–orbit coupling."], "caution": "The crystal's structure or ground state is in some doubt; see the notes after the results.", "values": {"mean_charges_e": {"Ba": 1.53, "Zn": 0.29, "Bi": -0.95, "F": -0.87}, "mean_basin_volumes_Å3": {"Ba": 25.6, "Zn": 18.1, "Bi": 39.5, "F": 15.0}}, "structure": {"origin_choice": 2, "cell": {"a": 4.509, "c": 9.664}, "sites": [["Ba", "2c", 0.25, 0.25, 0.3545], ["Zn", "2a", 0.75, 0.25, 0], ["Bi", "2c", 0.25, 0.25, 0.8257], ["F", "2b", 0.75, 0.25, 0.5]], "relaxed_in": "r²SCAN+rVV10", "starting_structure": "a calculated one, made by putting other elements into a structure from the Materials Project or the Crystallography Open Database and relaxing it with the learned potential PET-OMat"}, "ground_state": {"method": "r²SCAN+rVV10", "program": "our DFT code", "energy_above_hull_meV_per_atom": 0, "magnetic_order": "none"}, "notes_on_the_results": {"notes": ["The remaining notes are on the crystal's structure and ground state.", "The ground state's bands, in r²SCAN+rVV10, touch or overlap only slightly, and that functional can close a real gap.", "Spin–orbit coupling takes the ground state's density of states at the Fermi level from 0.07 to 0.05 per eV per atom."]}, "run_times": {"this_property": ["Our DFT code, r²SCAN+rVV10 single point with Bader charges (8 atoms, 432 k-points): 31 s on 4 vCPUs (AMD EPYC)."]}}